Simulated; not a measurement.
{"formula": "Cr2RuPt9", "space_group": "P4/mmm", "property": "magnetic ground state among collinear orders", "method": {"name": "r²SCAN", "program": "dft", "known_error": "On metals of V to Ni other than oxides and halides in our tests, it told rightly whether a magnet has a net moment or is an antiferromagnet in 82 of 96, made strong magnets' net moments 14% too large on average, and gave moments to 13 of 22 that have no magnetic order. Its competing phases and elements may have used any of our builds. Put on one zero, their energies agreed within 0.13 meV per atom in nine of ten, but about one magnetic run in fifty ended in another state."}, "notes": ["The moments are spins alone, and a site's is that within a sphere whose radius is about 0.4 of its atom's shortest bond.", "A label such as Pt1 counts that element's sites, in the structure's order.", "The values with spin–orbit coupling rest on a further run, with no atom moved and the spins started along c. All the others leave it out.", "The polarisation is averaged over about 0.1 eV.", "Moments that are too large can reverse the polarisation's sign, as they do in iron.", "r²SCAN puts the magnetic metals Cr, Fe and Co too low in energy beside many of their compounds, so one that has been made can seem unstable, most of all where that element is among its competing phases.", "In our tests r²SCAN made most magnetic metals' net moments too large, a few by over half. A weak moment can be several times too large, and even a large one may not be real.", "The magnetic orders were compared without spin–orbit coupling, which is strong on Ru, and can change which is lowest."], "caution": "Some of these results are doubtful; see the notes after them.", "structure": {"cell": {"a": 3.907, "c": 11.742}, "sites": [["Cr", "2g", 0, 0, 0.3357], ["Ru", "1a", 0, 0, 0], ["Pt", "1c", 0.5, 0.5, 0], ["Pt", "2e", 0, 0.5, 0.5], ["Pt", "2h", 0.5, 0.5, 0.3335], ["Pt", "4i", 0, 0.5, 0.1679]], "relaxed_in": "r²SCAN", "starting_structure": "a calculated one from the Alexandria database"}, "values": {"magnetic_order": "ferrimagnetic", "kind_of_order_is_decided_in_this_method": true, "net_moment_μB_per_formula_unit": 2.8, "magnetisation_T": 0.18, "site_moments_μB": {"Cr": 3.17, "Ru": -1.97, "Pt1": -0.37, "Pt2": -0.08, "Pt3": -0.12, "Pt4": -0.28}, "spin_polarisation_at_fermi_level_percent": 41, "with_spin_orbit": {"sizes_of_spin_moments_μB": {"Cr": 3.18, "Ru": 1.71, "Pt": {"from": 0.04, "to": 0.31}}, "net_spin_moment_μB_per_formula_unit": 3.51}, "without_it_on_the_same_k_points": {"sizes_of_spin_moments_μB": {"Cr": 3.18, "Ru": 1.85, "Pt": {"from": 0.06, "to": 0.35}}, "net_spin_moment_μB_per_formula_unit": 3.12}, "list_of_orders": [{"order": "the ground state's order (spins opposed in none of the Cr–Cr pairs at 3.84 Å, none at 3.91 Å and all of the Cr–Ru pairs at 3.96 Å)", "energy_meV_per_magnetic_atom": -12.5}, {"order": "spins opposed in all of the Cr–Cr pairs at 3.84 Å, all at 3.91 Å and none of the Cr–Ru pairs at 3.96 Å", "energy_meV_per_magnetic_atom": -4.7}, {"order": "parallel spins", "energy_meV_per_magnetic_atom": 0}]}, "ground_state": {"method": "r²SCAN", "program": "dft", "energy_above_hull_meV_per_atom": 35}, "notes_on_the_results": {"notes": ["By their coarse meshes of k-points, the list's energies can be several meV off.", "Spins are parallel out to 3.91 Å, and opposed in all of the Cr–Ru pairs at 3.94 Å and in none of the Cr–Cr pairs at 5.49 Å.", "This is the lowest state found from 14 collinear starts. The list's distances and energies, per Cr or Ru atom, are from rougher runs with fewer k-points, on the structure relaxed from parallel spins. With the two compared states relaxed and with the full k-points, this state lies 16.3 meV per Cr or Ru atom below parallel spins. The list leaves out further states, from +7.8 up."]}}